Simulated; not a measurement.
{"formula": "VRh5Zn4", "space_group": "P4/mmm", "property": "optical response and colour of a metal", "method": {"name": "r²SCAN", "program": "dft", "known_error": "In our tests on 21 metals, its reflectance near 633 nm missed the measured one by 4 percentage points in the median, but by 19 to 28 in copper, TiN and AuAl₂, and in an earlier test by 38 in VN."}, "notes": ["The spectrum is that of independent particles, without local fields or spin–orbit coupling. The free electrons' damping isn't calculated, but taken as 0.1 eV. The transitions between bands are smeared by 0.1 eV, and their lifetimes, which would smooth peaks and dips, are left out.", "A reflectance is a flat surface's at normal incidence, and the colour is that of its mirror reflection in daylight. They and ε are means over polarisations. The film is free-standing and has that mean ε, and the sunlight is AM1.5G. The sphere is far smaller than the wavelength, and a value for a range is a mean over photon energy.", "These are the figures of the magnetic order that is given, and can change much with that order. The plasma energy and colour can be far off if the moments are false.", "The lowest plasmon is taken as the first energy at which ε₁ rises through zero with an ε₂ under 2, or under 5 if that zero is sharp.", "The remaining notes are on the crystal's structure and ground state.", "r²SCAN can give a metal moments that are too large, or that the real one lacks, and can choose the wrong order."], "caution": "The crystal's structure or ground state is in some doubt; see the notes after the results.", "values": {"unscreened_plasma_energy_of_free_electrons_eV": 4.64, "least_unscreened_plasma_energy_over_polarisations_eV": 3.56, "polarisation_of_plasmon_and_onset": "across c", "lowest_plasmon_eV": null, "interband_onset_eV": null, "reflectance_percent": {"450 nm": 53, "550 nm": 53, "633 nm": 56, "650 nm": 56}, "permittivity_at_633_nm": {"ε1": -1.6, "ε2": 21}, "interband_ε2": {"0.5 eV": 72, "0.75 eV": 51, "1 eV": 32, "1.25 eV": 23, "1.5 eV": 23, "2 eV": 20, "3 eV": 17, "5 eV": 5.8}, "plasmonic_quality_−ε1/ε2_at_633_nm": 0.08, "colour_CIELAB": {"L*": 78, "a*": 1, "b*": 0, "C*": 1}, "sunlight_absorbed_by_an_opaque_piece_percent": 39, "daylight_through_a_10_nm_film_percent": 22, "width_of_hyperbolic_range_eV": 0.0, "absorption_of_a_small_sphere_in_water_um2_per_um3": {"400 to 700 nm": 14, "700 to 1350 nm": 5.4}, "mean_interband_ε2_from_800_to_2500_nm": 37}, "structure": {"cell": {"a": 2.991, "c": 14.919}, "sites": [["V", "1a", 0, 0, 0], ["Rh", "1d", 0.5, 0.5, 0.5], ["Rh", "2h", 0.5, 0.5, 0.0981], ["Rh", "2h", 0.5, 0.5, 0.3001], ["Zn", "2g", 0, 0, 0.2038], ["Zn", "2g", 0, 0, 0.4009]], "relaxed_in": "r²SCAN", "starting_structure": "a calculated one from the Open Quantum Materials Database"}, "ground_state": {"method": "r²SCAN", "program": "dft", "energy_above_hull_meV_per_atom": 41, "magnetic_order": "ferromagnetic", "kind_of_order_is_decided_in_this_method": false}, "notes_on_the_results": {"notes": ["The free electrons' plasma energy is 4.64 eV (5.1 across c and 3.6 along c). The plasmon is given for light polarised across c, where the crystal conducts best. That polarisation's ε₁ first rises through zero at 1.39 eV, but with an ε₂ of 23 that is too damped to count as a plasmon. That polarisation has no plasmon up to 24 eV.", "For light polarised across c, the ε₂ of the transitions between bands is already over 1 at 0.3 eV, the lowest energy that is looked at, so no onset is given.", "At 633 nm, depending on the polarisation, it reflects 58% across c and 51% along c, a contrast of 7 points.", "The absorption of a small sphere of it in water has no strong, clear peak between 0.5 and 5 eV, but rises to 83 μm² per μm³ by 5 eV. The sphere's plasmon needs ε₁ near −3.5 and a small ε₂.", "From 2.00 eV to 2.77 eV, ε₁ is negative for one polarisation and positive for another, and that is the widest of several such stretches. But to count as hyperbolic it has to be larger in size than ε₂ in both, and no such range is 0.05 eV wide. Within that stretch it comes nearest at 2.11 eV, where ε is −1.8 + 21i across c and 1.5 + 16i along c.", "The remaining notes are on the crystal's structure and ground state.", "The magnetic order is undecided, since the lowest states are too close to rank with confidence."]}, "run_times": {"this_property": ["r²SCAN single point with independent-particle optics (10 atoms, 1,152 k-points, 149 bands, k·p interpolation between the k-points, spin-polarised): 2.0 min on 16 vCPUs (AMD EPYC)."]}}